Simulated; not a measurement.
{"formula": "LaYV2O8", "space_group": "I-4m2", "property": "refractive index and optical absorption", "method": {"name": "r²SCAN by independent particles, moved to HSE06's gap, without excitons, local fields, phonons or spin–orbit coupling", "program": "dft", "known_error": "In our tests on 54 crystals with direct gaps over 1.2 eV, it missed the refractive index measured below the gap by 3% on average, while Abbe numbers were about a quarter too high, and absorption near the edge was often only half the measured."}, "notes": ["r²SCAN misplaces the f levels of La, so the transitions from or to them are unreliable.", "The onsets share the error of HSE06's gap. In our tests on 35 oxides of early transition metals to which it gave over 4 eV, HSE06's gap was always wider than the measured one, mostly an edge of absorption, by 1.0 eV on average.", "The remaining notes are on the crystal's structure and ground state.", "In our tests on thirteen oxides of pentavalent V, the gap in r²SCAN was from 13% narrower than the measured one to 30% wider, and more often wider."], "structure": {"cell": {"a": 7.304, "c": 6.412}, "sites": [["La", "2a", 0, 0, 0], ["Y", "2c", 0, 0.5, 0.25], ["V", "2b", 0, 0, 0.5], ["V", "2d", 0, 0.5, 0.75], ["O", "8i", 0.1848, 0, 0.6645], ["O", "8i", 0.3242, 0, 0.0747]], "relaxed_in": "r²SCAN", "starting_structure": "a guess, made by putting other elements into another crystal's structure, and relaxing or resizing it with learned potentials"}, "values": {"refractive_index_at_long_wavelengths": 2.02, "electronic_permittivity": 4.07, "refractive_index_at_589_nm": 2.07, "refractive_index_at_589_nm_by_polarisation": {"across c": 2.01, "along c": 2.18}, "birefringence_at_long_wavelengths": 0.163, "birefringence_at_589_nm": 0.177, "abbe_number": 28, "onset_of_direct_absorption_at_1_per_μm_eV": 4.8, "onset_above_band_gap_eV": 0.27, "onset_of_direct_absorption_at_10_per_μm_eV": 5.19, "direct_absorption_at_589_nm_per_μm": 0, "efficiency_of_an_ideal_solar_cell_0.5_μm_thick_by_direct_absorption_percent": 0.0}, "ground_state": {"method": "r²SCAN", "program": "dft", "energy_above_hull_meV_per_atom": 18, "magnetic_order": "none"}, "notes_on_the_results": {"notes": ["Every transition is moved up by 1.14 eV, which makes the least direct gap 4.54 eV, as in HSE06. That is also its band gap.", "The transition across r²SCAN's least direct gap, at Γ, is forbidden or nearly so: its Kane energy 2|p|²/m is under 0.01 eV. The first transition at that point whose mean Kane energy is 1 eV or more lies 0.44 eV higher.", "Some polarisation reaches 1 per μm at 4.79 eV, and at 4.94 eV all of them do, a spread of 0.15 eV. By axis, it is first reached at 4.79 eV across c and 4.94 eV along c.", "Up to 12 eV, the mean ε₂, smoothed, has peaks of 5.9 at 5.6 eV, 6.3 at 8.8 eV and 4.3 at 10.1 eV."]}, "run_times": {"this_property": ["HSE06 single point with band energies (12 atoms, 3×3×3 k-mesh, bands at 5 k-points): 21 s on 16 vCPUs (AMD EPYC).", "r²SCAN single point with independent-particle optics, 2 runs (12 atoms, 5×5×5 k-mesh): 13 s (1 k-point for the optics, 47 empty bands) and 1.8 min (64 empty bands) on 4 vCPUs (AMD EPYC).", "Together these used 14 vCPU-minutes."]}}